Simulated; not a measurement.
{"formula": "Sc2BiSb", "space_group": "P6_3/mmc", "property": "electric field gradients and quadrupole couplings", "method": {"name": "r²SCAN+rVV10", "program": "dft", "known_error": "In our tests on 74 crystals, 83 quadrupole couplings of various elements lay typically 10% from the measured ones, and within 25% four times in five, though small ones can be far off."}, "notes": ["The gradients are for atoms at rest. Vzz is the tensor's principal value of largest size. A coupling is the size of eQVzz/h, for the isotope's tabulated quadrupole moment Q (Stone, IAEA, INDC(NDS)-0833, 2021, and for Bi arXiv:2503.19488). The gradients are calculated with harder PAW data than usual, which can change the gradients at elements other than Bi by about a tenth.", "Spin–orbit coupling is left out, which can move the gradients at and beside Bi and Sb. In our tests it moved some heavy elements' by next to nothing, and Bi's in Bi₂Se₃ by over half."], "caution": "Some of these results are doubtful; see the notes after them.", "values": {"sites": {"Sc": {"Vzz_1e21_V_per_m2": -1.07, "asymmetry": 0.0, "isotope": "45Sc", "quadrupole_coupling_size_MHz": 5.67, "highest_NQR_line_MHz": 1.21}, "Bi": {"Vzz_1e21_V_per_m2": -4.72, "asymmetry": 0.0, "Vzz_axis": "along c", "isotope": "209Bi", "quadrupole_coupling_size_MHz": 48.2, "highest_NQR_line_MHz": 8.03}, "Sb": {"Vzz_1e21_V_per_m2": 1.88, "asymmetry": 0.0, "isotope": "121Sb", "quadrupole_coupling_size_MHz": 24.6, "highest_NQR_line_MHz": 7.39}}}, "structure": {"cell": {"a": 4.19, "c": 13.775}, "sites": [["Sc", "4f", "1/3", "2/3", 0.6197], ["Bi", "2c", "1/3", "2/3", 0.25], ["Sb", "2a", 0, 0, 0]], "relaxed_in": "r²SCAN+rVV10", "starting_structure": "a guess, made by putting other elements into another crystal's structure, and relaxing or resizing it with learned potentials"}, "ground_state": {"method": "r²SCAN+rVV10", "program": "dft", "energy_above_hull_meV_per_atom": 0, "magnetic_order": "none"}, "notes_on_the_results": {"notes": ["At Bi, a coarser mesh of k-points changes the gradient by 9%.", "By Löwdin's projections, Bi's p orbital along the axis of Vzz holds 1.36 electrons, and the two across it 1.32 each on average. These counts move charge from anions to cations, so they compare only between sites with like neighbours, and to about 0.03 electron. In our tests an imbalance of under 0.2 electron followed the gradient poorly.", "At Sc and Sb, a coarser mesh of k-points may change the gradient by up to a quarter, or by 0.04 × 10²¹ V/m² where it is small.", "The remaining notes are on the crystal's structure and ground state.", "An estimate puts this formula's other structure higher. It rests on a stored DFT result in the DFT code's r²SCAN, shifted by a fit to the scale of the DFT code's r²SCAN+rVV10. Only the shift depends on a structure that a learned potential relaxed."]}, "run_times": {"this_property": ["r²SCAN+rVV10 single point with electric field gradients, 2 runs (8 atoms, 800 eV cutoff): 16 s (1,125 k-points) and 30 s (2,400 k-points) on 16 vCPUs (AMD EPYC).", "r²SCAN+rVV10 single point (8 atoms, 576 k-points): 29 s on 4 vCPUs (AMD EPYC).", "Together these used 14 vCPU-minutes."]}}